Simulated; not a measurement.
{"formula": "ScNi2Si3", "space_group": "I4/mmm", "property": "magnetic moments under pressure", "method": {"name": "r²SCAN, from cells of slightly less and more volume with the shape and atoms relaxed, at 0 K", "program": "dft", "known_error": "In our tests of r²SCAN on three strongly magnetic metals, the net moment's fall with pressure was within 12% of the measured one in two of them, but three times too small in YFe₂, and in 29 crystals whose d ln m/d ln V was 1 or more, another meta-GGA found no magnetic order in half, and typically differed by a factor of two in the rest."}, "caution": "The crystal's structure or ground state is in some doubt; see the notes after the results.", "structure": {"cell": {"a": 3.773, "c": 23.647}, "sites": [["Sc", "4e", 0, 0, 0.1499], ["Ni", "4d", 0, 0.5, 0.25], ["Ni", "4e", 0, 0, 0.4005], ["Si", "4e", 0, 0, 0.3061], ["Si", "8g", 0, 0.5, 0.05]], "relaxed_in": "r²SCAN", "starting_structure": "a calculated one from the Materials Project"}, "values": {"log_moment_slope_with_log_volume": 1.16, "hydrostatic_bulk_modulus_GPa": 148}, "ground_state": {"method": "r²SCAN", "program": "dft", "energy_above_hull_meV_per_atom": 12, "magnetic_order": "ferromagnetic", "kind_of_order_is_decided_in_this_method": false}, "notes_on_the_results": {"notes": ["With 2% less and more volume (steps of 0.02 in ln V), and the shape and atoms relaxed, in the same magnetic order, the pressure changes by +3.09 and −2.83 GPa, which is a bulk modulus of 148 GPa. Each 1% of volume changes a by 0.40% and c by 0.19%.", "The integral of the spin density's size, which is 0.07 μB per atom, changes by −2.52% when squeezed and by +2.13% when stretched, so d ln m/d ln V is 1.16. The net moment changes by −0.007 and +0.006 μB per formula unit.", "The remaining notes are on the crystal's structure and ground state.", "The magnetic order is undecided, since the lowest states are too close to rank with confidence. DFT often gives a metal weak moments that the real one lacks, so this one's may not be real."]}, "run_times": {"this_property": ["r²SCAN relaxation in a fixed cell, 7 runs (12 atoms, 675 k-points, spin-polarised): from 17 s (3 steps) to 30 s (4 steps) on 16 vCPUs, summing to 2.7 min."]}}